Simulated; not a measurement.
{"formula": "C14H11LiO4", "space_group": "P-1", "property": "Bader charges", "method": {"name": "r²SCAN+rVV10, with Bader's analysis of the density", "program": "our DFT code", "known_error": "In our tests on over 100 crystals, our DFT code's and VASP's mean charges of an element differed by 0.01 e in the median, and by about 0.3 e at most, in perchlorates, where our DFT code's match a calculation with all the electrons."}, "notes": ["Sites are numbered by element in the order of the structure's list, and are given only where an element's atoms differ by 0.05 e or more.", "A Bader charge is not an oxidation state: in a salt it's usually smaller, and in an alloy it also counts how the atoms share the space.", "Our own script averages the atoms' charges, and gives any maximum of the density on a bond between two like atoms of a non-metal or metalloid to those atoms.", "The remaining notes are on the crystal's structure and ground state.", "The gap in r²SCAN+rVV10 is typically 20 to 30% too narrow, by our tests."], "structure": {"cell": {"a": 5.359, "b": 8.265, "c": 13.14, "alpha": 95.68, "beta": 94.6, "gamma": 95.04}, "sites": [["Li", "2i", 0.2034, 0.0586, 0.0614], ["H", "2i", 0.0467, 0.1635, 0.6307], ["H", "2i", 0.0278, 0.444, 0.9216], ["H", "2i", 0.079, 0.2206, 0.2246], ["H", "2i", 0.1387, 0.3697, 0.3989], ["H", "2i", 0.1622, 0.7743, 0.2094], ["H", "2i", 0.185, 0.6673, 0.4798], ["H", "2i", 0.3712, -0.0054, 0.2929], ["H", "2i", 0.3631, 0.4583, 0.2624], ["H", "2i", 0.4161, 0.7665, 0.0404], ["H", "2i", 0.444, 0.3235, 0.6035], ["H", "2i", 0.4291, 0.1423, 0.4672], ["C", "2i", 0.0118, 0.2948, 0.7778], ["C", "2i", 0.0292, 0.7131, 0.6241], ["C", "2i", 0.0615, 0.7977, 0.7218], ["C", "2i", 0.1288, 0.2608, 0.6884], ["C", "2i", 0.1194, 0.4173, 0.8523], ["C", "2i", 0.2119, 0.7338, 0.5559], ["C", "2i", 0.278, 0.9035, 0.7519], ["C", "2i", 0.3164, 0.9948, 0.857], ["C", "2i", 0.3533, 0.3498, 0.6732], ["C", "2i", 0.3451, 0.5057, 0.8374], ["C", "2i", 0.4277, 0.8398, 0.5855], ["C", "2i", 0.4618, 0.4717, 0.7476], ["C", "2i", 0.461, 0.9234, 0.6832], ["C", "2i", 0.4616, 0.6394, 0.9138], ["O", "2i", 0.1379, 0.9928, 0.9135], ["O", "2i", 0.3388, 0.6643, 0.9958], ["O", "2i", 0.344, 0.2774, 0.0992], ["O", "2i", 0.4673, 0.931, 0.115]], "relaxed_in": "r²SCAN+rVV10", "starting_structure": "a measured one from the Crystallography Open Database"}, "values": {"mean_charges_e": {"Li": 0.91, "H": 0.12, "C": 0.21, "O": -1.3}, "charges_of_unlike_sites_e": {"H1": 0.05, "H2": 0.1, "H3": 0.1, "H4": 0.04, "H5": 0.08, "H6": 0.04, "H7": 0.07, "H8": 0.07, "H9": 0.66, "H10": 0.03, "H11": 0.04, "C1": -0.03, "C2": -0.03, "C3": -0.04, "C4": -0.05, "C5": -0.02, "C6": -0.05, "C7": -0.02, "C8": 1.72, "C9": -0.03, "C10": -0.01, "C11": -0.04, "C12": -0.02, "C13": -0.03, "C14": 1.65, "O1": -1.34, "O2": -1.23, "O3": -1.29, "O4": -1.32}, "mean_basin_volumes_Å3": {"Li": 3.1, "H": 6.2, "C": 10.3, "O": 16.6}}, "ground_state": {"method": "r²SCAN+rVV10", "program": "our DFT code", "energy_above_hull_meV_per_atom": 153, "magnetic_order": "none"}, "notes_on_the_results": {"notes": ["The remaining notes are on the crystal's structure and ground state.", "Its volume ends 5% smaller than in the measured structure from which it began. The calculation leaves out thermal and zero-point expansion."]}, "run_times": {"this_property": ["Our DFT code, r²SCAN+rVV10 single point with Bader charges (60 atoms, 80 k-points): 34 s on 16 vCPUs (AMD EPYC)."]}}